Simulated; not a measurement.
{"reaction": "[NiCl₂(H₂O)₄] + Cl⁻ ⇌ [NiCl₃(H₂O)₃]⁻ + H₂O", "what": "Binding of Cl⁻, to give Ni(II) with 3 × chloride, at a net charge of −1", "ligand": {"name": "chloride", "as_a_neutral_molecule": "HCl", "SMILES_without_its_movable_protons,_and_with_its_donors_numbered": "[Cl-:1]"}, "about": "An equilibrium in water at 25 °C and infinite dilution, of the sort that decides what wet etches, cleans and polishes dissolve and keep in solution. A complex here has one central atom, and is given in its lowest form found, with whatever number of bound waters that has. Ions and ligands are crossed to fill series, so many of these species would really precipitate, polymerise or react further, or form too slowly to be seen, and none of that is considered.", "series": ["Binding of Cl⁻, to give M(II) with 3 × chloride, at a net charge of −1", "Binding of L, with a charge of −1, to give Ni(II) with 3 × L, at a net charge of −1", "Binding of Cl⁻, to give Ni(II) with n × chloride, at a net charge of +2 − n"], "method": {"solvent": "There are two models of the water, both inside a continuum. The fuller one gives each solute 12 explicit outer waters, beyond any that are bound to its centre. The other has no outer waters. The continuum has no hydrogen bonds, and hydrates small or highly charged ions too weakly, so without outer waters a reaction that neutralises charge is often too favourable by many powers of ten.", "structures": "The learned potential OrbMol-v2, with a cheap continuum and corrections from DFT, searched the number of bound waters, the donors, the protons' places, the shape and the conformation. The lowest forms were then relaxed in B3LYP-D4 by PySCF, in C-PCM water with SMD's radii, with def2-SVP on H to F, def2-TZVP on heavier atoms (less the main groups' f functions), and diffuse functions on N, chalcogens and halogens. They were ranked by their free energy in ωB97M-V, the main method, less 8 kJ/mol for each bound water, which is our estimate of its gain from outer waters. The lowest was given outer waters, as were any close second and any likely form with one or two more bound waters, which may last only among outer ones. The lowest of those was then taken, by that method and the potential's vibrations, or by DFT's own where those were in doubt. It's used in every method. The model with no outer waters uses the form from which that cluster was begun, which needn't be its own lowest. Except under its clusters, a species is described below as it is with no outer waters.", "outer_waters": "The learned potential searched about 250 arrangements of the outer waters on that form, and B3LYP-D4 relaxed the whole of the likeliest cluster in which the solute keeps its protons and ligands. Its vibrations are from one-sided differences of DFT's forces, less the potential's estimate of their anharmonic error. A solute X has the chemical potential of X(H₂O)₁₂, less that of (H₂O)₁₂ at a twelfth of the liquid's concentration. One minimum so stands for the liquid's many arrangements. Bound waters may come off as it relaxes, which leaves more than 12 outer ones, and those further ones are subtracted at water's own chemical potential. The solute's conformation isn't searched again among the waters, so it may keep an inner hydrogen bond that they would really open. A free ligand, or an ion with only water's ligands, usually has the mean of two or three independent searches. Any CCSD(T) value with outer waters is ωB97M-V's, plus what CCSD(T) changes in the reaction without them, in which each proton is for this counted as H₃O⁺ less H₂O. There is none if a species has another form among the waters.", "free_energies": "All methods share the terms for nuclear motion: a rigid rotor with B3LYP-D4's unscaled harmonic vibrations, from differences of its forces, with Grimme's free-rotor entropy for modes under about 100 cm⁻¹. Small imaginary wavenumbers, which waters' nearly free turns often give, count as real. The terms include the spin's multiplicity and the symmetry number, which for a complex and its clusters is that of its donors on the nearest ideal polyhedron, halved if it's chiral and its ligand isn't. A linear complex has the whole molecule's, if that is larger. Other forms, conformers and orbital degeneracy aren't counted. Solutes are at 1 mol/L, and water is the pure liquid.", "stand_ins": "So it searched again, with a closed-shell element standing in for the centre, for the forms and outer waters of [NiCl₃(H₂O)₃]⁻. DFT relaxed both results with the real element, and the second was taken if it was clearly lower or a new form.", "energies": "Final energies are single points by PySCF, in the def2-TZVPD basis with density fitting, in SMD's continuum of water at 25 °C, with SMD18's radii for Br and I and at least 2 Å for each metal. Elements past Kr have def2's scalar-relativistic core potentials, and there is no other relativity, no spin–orbit coupling and no counterpoise correction. The second continuum is C-PCM, with 1.2 times the van der Waals radii (1.32 Å for H, and at least 2.4 Å for metals) and no surface tensions. The values in a vacuum are on the same structures. There most ions with two or more negative charges don't bind their last electrons, which only the basis holds in. Open shells are unrestricted. Several fillings of the centre's open shell were tried where its levels lie close. ", "water": "With outer waters, a water molecule's chemical potential is the step from (H₂O)₁₂ to (H₂O)₁₃, by the means of about 16 searches of each. Without them, it's that of one molecule in the continuum, at 55.34 mol/L.", "properties": "Charges, spins and Wiberg's bond orders are of ωB97M-V's orbitals in SMD, in intrinsic atomic orbitals that are built on the free atoms' Hartree–Fock orbitals. The frontier levels are that calculation's too, where the lowest empty one is often a diffuse state, and the dipole is about the centre of mass.", "tests": "Of 464 species that were searched again with twice the starts, 13 came out over 14 kJ/mol lower with outer waters, which is 2.5 powers of ten in a constant, and 13 as much higher. The largest fall was 25 kJ/mol. Of 925 searches of outer waters on ions that had several, 1 ended over 25 kJ/mol above their middle one, or the lower of two. Such a stray is left out, but wouldn't be noticed in a complex with a ligand, which nearly always has only one. In 189 reactions with no outer waters, ωB97M-V/def2-QZVPPD was 2.9 kJ/mol from the main method on average (4.2% of their free energies' mean size). In 189 reactions with no outer waters, ωB97M-V by Psi4 was 0.9 kJ/mol from the main method on average (1.3% of their free energies' mean size).", "runs": "The runs below include those on rival forms, whose warnings needn't apply to the forms that are used."}, "results": [{"model": "with 12 outer waters", "equation": "[NiCl₂(H₂O)₄] + Cl⁻ ⇌ [NiCl₃(H₂O)₃]⁻ + H₂O", "known_error": "Against 553 binding constants that were measured, or follow from measured constants, ωB97M-V's values with 12 outer waters were 2.5 powers of ten off on average (50% of their mean size), with a mean error of +1.8. The other methods' average misses were: PBE0-D3(BJ) 3.3, r²SCAN-D4 2.9, CCSD(T) 2.5 (on 131). Between like-charged cases that differ only in the ion or the ligand, the 2741 changes were off by 67% of their measured mean size, and 92% of the 1754 of a power of ten or more had the right sign. Within one oxidation state, the 2708 changes were off by 67% of their measured mean size, and 92% of the 1736 of a power of ten or more had the right sign. The check of ωB97M-V, whose marks were 2 powers of ten, 50% and 85%, was missed. For the 270 with a ligand that we class, like this one, as binding by one donor, the mean error was +0.3, with a standard deviation of 1.9. For the 16 with this case's charges, the mean error was −0.1, with a standard deviation of 2.0. For the 43 with this ion, the mean error was +3.4, with a standard deviation of 2.5. For the 39 with this ligand, the mean error was −1.0, with a standard deviation of 2.0.", "scatter": "Independent searches of one solute's outer waters scatter by about 6 kJ/mol, which here is a standard deviation of about 1.5 in the value.", "log₁₀ K of binding": {"ωB97M-V": -2.9, "PBE0-D3(BJ)": -3.6, "r²SCAN-D4": -3.4}, "agreement": "The 3 methods agree in sign, and span 0.7, or 24% of ωB97M-V's value. They share the structures and the model of the water, whose errors aren't in that spread."}, {"model": "with no outer waters", "equation": "[NiCl₂(H₂O)₄] + Cl⁻ ⇌ [NiCl₃(H₂O)₃]⁻ + H₂O", "known_error": "Against 553 binding constants that were measured, or follow from measured constants, ωB97M-V's values with no outer waters were 9.3 powers of ten off on average (185% of their mean size), with a mean error of +9.3. The other methods' average misses were: PBE0-D3(BJ) 10.0, r²SCAN-D4 10.1, LC-ωPBE-D3(BJ) 10.4, CCSD(T) 9.1 (on 188). Between like-charged cases that differ only in the ion or the ligand, the 2741 changes were off by 121% of their measured mean size, and 93% of the 1754 of a power of ten or more had the right sign. Within one oxidation state, the 2708 changes were off by 120% of their measured mean size, and 93% of the 1736 of a power of ten or more had the right sign. The check of ωB97M-V, whose marks were 2 powers of ten, 50% and 85%, was missed. For the 270 with a ligand that we class, like this one, as binding by one donor, the mean error was +6.9, with a standard deviation of 5.1. For the 16 with this case's charges, the mean error was +8.7, with a standard deviation of 4.2. For the 43 with this ion, the mean error was +9.3, with a standard deviation of 5.4. For the 39 with this ligand, the mean error was +8.3, with a standard deviation of 4.2.", "log₁₀ K of binding": {"ωB97M-V": 3.2, "PBE0-D3(BJ)": 3.7, "r²SCAN-D4": 3.6, "LC-ωPBE-D3(BJ)": 3.5}, "agreement": "The 4 methods agree in sign, and span 0.5, or 16% of ωB97M-V's value. They share the structures and the model of the water, whose errors aren't in that spread.", "in_another_continuum": {"ωB97M-V in C-PCM": 1.7}}], "free_energy's_parts_kJ_per_mol": {"ωB97M-V energy in a vacuum": -119.8, "ωB97M-V SMD solvation": 107.0, "B3LYP-D4 nuclear motion, with spin and symmetry": -5.2, "total with no outer waters": -18.0, "ωB97M-V change to the model with outer waters": 34.8, "total with 12 outer waters": 16.7}, "species": [{"species": "[NiCl₂(H₂O)₄]", "spin": "triplet", "spins_tried": ["triplet"], "ωB97M-V_⟨S²⟩": 2.004, "coordination_number": 6, "shape": "octahedral", "opposite_each_other": ["Cl and H₂O", "Cl and H₂O", "H₂O and H₂O"], "bonds_to_the_centre": [{"donor": "Cl", "B3LYP-D4_lengths_Å": [2.387, 2.389], "ωB97M-V_bond_orders": [0.27, 0.27]}, {"donor": "H₂O", "B3LYP-D4_lengths_Å": [2.12, 2.12, 2.135, 2.136], "ωB97M-V_bond_orders": [0.15, 0.15, 0.14, 0.14]}], "ωB97M-V_charges_e": {"Ni": 1.31, "Cl, on average": -0.8, "H₂O, on average": 0.07}, "ωB97M-V_spin_on_the_centre": 1.75, "most_positive_proton": {"on": "O", "ωB97M-V_charge_e": 0.43, "B3LYP-D4_bond_length_Å": 0.972}, "ωB97M-V_levels_eV": {"highest filled": -9.389, "lowest empty": 0.582}, "ωB97M-V_dipole_D": 9.58, "ωB97M-V_SMD_solvation_energy_kJ_per_mol": -131.3, "B3LYP-D4_zero_point_energy_kJ_per_mol": 263.6, "symmetry_number": 2, "searched": {"relaxations by the learned potential": 264, "constitutions ranked by DFT": 11, "forms that DFT began to relax": 6}, "other_forms": [{"form": "[NiCl₂(H₂O)₃]", "spin": "triplet", "shape": "square pyramidal", "donors": {"Cl": 2, "H₂O": 3}, "free_energy_above_it_with_no_outer_waters_kJ_per_mol": {"ωB97M-V": 17.0, "PBE0-D3(BJ)": 12.5, "r²SCAN-D4": 20.7, "LC-ωPBE-D3(BJ)": 10.9}}], "its_clusters_with_outer_waters": [{"hydrogen_bonds_given_to_the_outer_waters": 8, "hydrogen_bonds_taken_from_them": 8, "ωB97M-V_charge_on_them_e": 0.13, "B3LYP-D4_bonds_to_the_centre_Å": {"Cl": [2.449, 2.474], "H₂O": [2.082, 2.111, 2.143, 2.152]}, "ωB97M-V_chemical_potential_less_that_with_no_outer_waters_kJ_per_mol": -12.1}]}, {"species": "Cl⁻", "spin": "singlet", "ωB97M-V_most_negative_donor's_charge_e": -1.0, "ωB97M-V_levels_eV": {"highest filled": -8.9, "lowest empty": 2.17}, "ωB97M-V_dipole_D": 0.0, "ωB97M-V_SMD_solvation_energy_kJ_per_mol": -269.7, "B3LYP-D4_zero_point_energy_kJ_per_mol": 0.0, "symmetry_number": 1, "its_clusters_with_outer_waters": [{"hydrogen_bonds_given_to_the_outer_waters": 0, "hydrogen_bonds_taken_from_them": 4, "ωB97M-V_charge_on_them_e": -0.25, "ωB97M-V_chemical_potential_less_that_with_no_outer_waters_kJ_per_mol": -32.2}, {"hydrogen_bonds_given_to_the_outer_waters": 0, "hydrogen_bonds_taken_from_them": 4, "ωB97M-V_charge_on_them_e": -0.27, "ωB97M-V_chemical_potential_less_that_with_no_outer_waters_kJ_per_mol": -30.5}, {"hydrogen_bonds_given_to_the_outer_waters": 0, "hydrogen_bonds_taken_from_them": 4, "ωB97M-V_charge_on_them_e": -0.26, "ωB97M-V_chemical_potential_less_that_with_no_outer_waters_kJ_per_mol": -31.9}]}, {"species": "[NiCl₃(H₂O)₃]⁻", "spin": "triplet", "spins_tried": ["triplet"], "ωB97M-V_⟨S²⟩": 2.004, "coordination_number": 6, "shape": "octahedral", "opposite_each_other": ["Cl and H₂O", "Cl and H₂O", "Cl and H₂O"], "bonds_to_the_centre": [{"donor": "Cl", "B3LYP-D4_lengths_Å": [2.409, 2.412, 2.413], "ωB97M-V_bond_orders": [0.26, 0.25, 0.25]}, {"donor": "H₂O", "B3LYP-D4_lengths_Å": [2.166, 2.166, 2.167], "ωB97M-V_bond_orders": [0.13, 0.13, 0.13]}], "ωB97M-V_charges_e": {"Ni": 1.28, "Cl, on average": -0.8, "H₂O, on average": 0.04}, "ωB97M-V_spin_on_the_centre": 1.75, "most_positive_proton": {"on": "O", "ωB97M-V_charge_e": 0.414, "B3LYP-D4_bond_length_Å": 0.973}, "ωB97M-V_levels_eV": {"highest filled": -9.232, "lowest empty": 0.69}, "ωB97M-V_dipole_D": 9.23, "ωB97M-V_SMD_solvation_energy_kJ_per_mol": -263.3, "B3LYP-D4_zero_point_energy_kJ_per_mol": 199.4, "symmetry_number": 3, "searched": {"relaxations by the learned potential": 704, "constitutions ranked by DFT": 22, "forms that DFT began to relax": 20}, "other_forms": [{"form": "[NiCl₃(H₂O)₂]⁻", "spin": "triplet", "shape": "square pyramidal", "donors": {"Cl": 3, "H₂O": 2}, "free_energy_above_it_with_no_outer_waters_kJ_per_mol": {"ωB97M-V": 6.4, "PBE0-D3(BJ)": 3.2, "r²SCAN-D4": 8.0, "LC-ωPBE-D3(BJ)": 0.6}}, {"form": "[NiCl₃(H₂O)]⁻", "spin": "triplet", "shape": "tetrahedral", "donors": {"Cl": 3, "H₂O": 1}, "free_energy_above_it_with_no_outer_waters_kJ_per_mol": {"ωB97M-V": 10.5, "PBE0-D3(BJ)": 1.2, "r²SCAN-D4": 14.2, "LC-ωPBE-D3(BJ)": -1.7}}], "B3LYP-D4_harmonic_wavenumbers_cm⁻¹": "58 80 82 108 112 119 122 123 153 172 180 183 188 195 228 269 270 290 505 510 517 542 567 570 1587 1589 1594 3702 3702 3704 3771 3772 3773", "B3LYP-D4_atoms_Å": "Ni 0.000 0.000 0.000; Cl 0.621 1.505 1.776; Cl -0.578 -1.966 1.273; Cl -2.194 0.848 -0.534; O 2.038 -0.729 0.082; O 0.754 1.509 -1.361; O -0.220 -1.251 -1.755; H 2.451 -0.148 0.744; H 1.934 -1.581 0.541; H 1.115 2.183 -0.757; H -0.066 1.909 -1.703; H -1.072 -0.952 -2.119; H -0.416 -2.122 -1.367", "its_clusters_with_outer_waters": [{"hydrogen_bonds_given_to_the_outer_waters": 6, "hydrogen_bonds_taken_from_them": 9, "ωB97M-V_charge_on_them_e": -0.11, "B3LYP-D4_bonds_to_the_centre_Å": {"Cl": [2.443, 2.455, 2.515], "H₂O": [2.118, 2.123, 2.139]}, "ωB97M-V_chemical_potential_less_that_with_no_outer_waters_kJ_per_mol": -17.9}], "the_first_cluster's_B3LYP-D4_atoms_Å": "Ni 0.000 0.000 0.000; Cl 0.762 1.797 1.470; Cl 0.292 -1.837 1.693; Cl -2.357 0.404 0.555; O 1.999 -0.404 -0.572; O 0.024 1.287 -1.708; O -0.692 -1.410 -1.429; H 2.538 -0.689 0.203; H 1.970 -1.182 -1.184; H 0.563 2.099 -1.556; H -0.880 1.587 -1.971; H -1.281 -2.060 -0.992; H 0.065 -1.917 -1.806; O 5.278 -1.066 -2.291; H 5.071 -1.675 -1.533; H 6.215 -1.205 -2.493; O -2.602 1.900 -2.168; H -2.985 1.350 -2.868; H -2.770 1.405 -1.334; O 3.276 -1.597 -4.156; H 2.763 -0.756 -4.148; H 4.051 -1.410 -3.578; O 3.785 1.587 2.258; H 2.852 1.762 1.993; H 4.318 1.970 1.544; O 3.433 -1.070 1.721; H 3.622 -0.141 2.001; H 2.574 -1.311 2.115; O 4.658 -2.673 -0.171; H 4.365 -2.059 0.538; H 3.884 -3.265 -0.256; O 2.125 -3.984 0.033; H 1.551 -3.397 0.573; H 1.879 -4.888 0.280; O 1.612 -2.532 -2.238; H 1.935 -3.243 -1.648; H 2.265 -2.367 -2.965; O 1.803 3.321 -1.085; H 2.619 2.861 -1.357; H 1.645 3.013 -0.167; O 3.782 1.279 -1.790; H 4.487 0.630 -2.002; H 3.129 0.729 -1.295; O -2.445 -2.768 0.326; H -2.744 -1.842 0.443; H -1.676 -2.811 0.929; O 1.929 0.857 -3.867; H 1.145 0.844 -3.281; H 2.645 1.142 -3.256"}], "run_times": ["a search by a learned potential (OrbMol-v2, with a cheap continuum), with single points by B3LYP-D4 in C-PCM water in PySCF, 3 runs (3 to 15 atoms): 18 to 142 s each on 8 vCPUs (AMD EPYC).", "relaxation of the likeliest forms by B3LYP-D4 in C-PCM water, in PySCF, 4 runs (10 to 15 atoms): 345 to 765 s each on 8 vCPUs (AMD EPYC, Intel Xeon).", "a search by a learned potential (OrbMol-v2, with a cheap continuum), with single points and forces by B3LYP-D4 in C-PCM water in PySCF, 2 runs (13 to 15 atoms): 175 to 190 s each on 8 vCPUs (AMD EPYC, Intel Xeon).", "relaxation of the likeliest forms by B3LYP-D4 in C-PCM water, in PySCF (3 atoms): 17 s on 4 vCPUs (AMD EPYC).", "vibrations by B3LYP-D4 in C-PCM water, in PySCF, 2 runs (3 to 7 atoms): 5 to 165 s each on 4 vCPUs (AMD EPYC, Intel Xeon).", "def2-TZVPD single points in PySCF, in four functionals in SMD water, and in ωB97M-V also in C-PCM and a vacuum, 12 runs (1 to 15 atoms): 9 to 627 s each on 4 vCPUs (AMD EPYC, Intel Xeon).", "vibrations by B3LYP-D4 in C-PCM water, in PySCF, 4 runs (10 to 15 atoms): 123 to 263 s each on 16 vCPUs (AMD EPYC, Intel Xeon).", "a search of outer waters by a learned potential (OrbMol-v2, with a cheap continuum), 5 runs (37 to 51 atoms): 419 to 785 s each on 32 vCPUs (AMD EPYC).", "relaxation with outer waters by B3LYP-D4 in C-PCM water, in PySCF, 6 runs (37 to 51 atoms): 310 to 1,545 s each on 16 vCPUs (AMD EPYC, Intel Xeon).", "vibrations with outer waters by B3LYP-D4 in C-PCM water, in PySCF, 9 runs (37 to 51 atoms): 642 to 1,928 s each on 32 vCPUs (AMD EPYC, Intel Xeon).", "def2-TZVPD single points in PySCF, in three functionals in SMD water, 2 runs (49 to 51 atoms): 1,359 to 1,435 s each on 16 vCPUs (Intel Xeon).", "single point by B3LYP-D4 in C-PCM water, in PySCF (1 atoms): 11 s on 4 vCPUs (AMD EPYC).", "def2-TZVPD single points in PySCF, in three functionals in SMD water, 3 runs (37 atoms): 535 to 639 s each on 8 vCPUs (AMD EPYC, Intel Xeon).", "a search by a learned potential (OrbMol-v2, with a cheap continuum and a closed-shell stand-in for the centre), with single points by B3LYP-D4 in C-PCM water in PySCF (10 atoms): 201 s on 8 vCPUs (Intel Xeon).", "a search by a learned potential (OrbMol-v2, with a cheap continuum and a closed-shell stand-in for the centre), with single points and forces by B3LYP-D4 in C-PCM water in PySCF (13 atoms): 180 s on 8 vCPUs (Intel Xeon).", "a search of outer waters by a learned potential (OrbMol-v2, with a cheap continuum), with a closed-shell stand-in for the centre (49 atoms): 675 s on 32 vCPUs (Intel Xeon)."]}